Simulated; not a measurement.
{"formula": "La2WO6", "space_group": "Pmn2_1", "property": "point defect", "of": {"defect": "interstitial W"}, "method": {"name": "HSE06 supercell at one k-point, with the atoms held where r²SCAN left them after a search in PBEsol, and corrected for its size", "program": "VASP 6.6.1, with our DFT code for the band gap and the permittivities, and pydefect 0.10.1 for the correction", "known_error": "This sort of defect wasn't checked systematically, but donors' levels deeper than 0.1 eV were 0.3 eV from measured ones on average, and anion vacancies' 0.5 eV."}, "notes": ["Charges from +6 to 0 were calculated, in a supercell of 108 atoms whose images lie 10.5 Å apart. There, at one mean-value k-point, away from Γ, VASP relaxed 23 defect structures with PBEsol, and then, with r²SCAN, the best at each charge that the defect held. A relaxation stops, often at its first step in the second functional, once it is predicted to gain under 4 meV more in the first or 8 meV in the second, and that gain is counted. One that runs out of steps may have up to 50 meV left. The size correction (after Kumagai and Oba) uses a static permittivity of 18 to 25 by axis.", "Each charge's spin was chosen in PBEsol, at a k-point that splits degenerate levels, so a higher one may be the true one. Only its likeliest places were calculated, so a lower one may have been missed. Only the nearest neighbours are listed, so longer bonds may be left out.", "In such a compound of W, HSE06's gap may be too wide as well as too narrow, and the levels' depths err with it.", "The remaining notes are on the crystal's structure and ground state.", "A real form can lie above another if it is made at high pressure or temperature. DFT can also misrank two forms, as r²SCAN puts rutile above anatase, and hcp Co above bcc.", "In a wide-gap oxide of Ti, V, Nb, Ta, Mo or W, the gap in r²SCAN is typically 0 to 15% below the measured edge of absorption, by our tests."], "caution": "Some of these results are doubtful; see the notes after them.", "values": {"host_band_gap_eV": 4.34, "stable_charges": null, "transition_levels": [{"charges": "+6/+5", "above_valence_band_eV": 1.97, "below_conduction_band_eV": 2.37}, {"charges": "+5/+3", "above_valence_band_eV": null, "below_conduction_band_eV": null}, {"charges": "+3/+2", "above_valence_band_eV": 3.06, "below_conduction_band_eV": 1.28}, {"charges": "+2/+1", "above_valence_band_eV": 3.67, "below_conduction_band_eV": 0.67}, {"charges": "+1/0", "above_valence_band_eV": 4.16, "below_conduction_band_eV": 0.18}]}, "structure": {"cell": {"a": 16.578, "b": 8.89, "c": 5.529}, "sites": [["La", "2a", 0, 0.0371, 0], ["La", "2a", 0, 0.7106, 0.4158], ["La", "4b", 0.1598, 0.0059, 0.5065], ["La", "4b", 0.1811, 0.3411, 0.0371], ["W", "2a", 0, 0.2492, 0.5205], ["W", "4b", 0.1682, 0.7299, 0.989], ["O", "2a", 0, 0.0077, 0.5414], ["O", "2a", 0, 0.4482, 0.5373], ["O", "4b", 0.0794, 0.2117, 0.2743], ["O", "4b", 0.0837, 0.2139, 0.7565], ["O", "4b", 0.0957, 0.874, 0.17], ["O", "4b", 0.0996, 0.7709, 0.7283], ["O", "4b", 0.1108, 0.5828, 0.1494], ["O", "4b", 0.2296, 0.572, 0.8593], ["O", "4b", 0.2416, 0.798, 0.231], ["O", "4b", 0.2449, 0.8608, 0.7701]], "relaxed_in": "r²SCAN", "starting_structure": "a measured one from the Crystallography Open Database"}, "ground_state": {"method": "r²SCAN", "program": "our DFT code", "energy_above_hull_meV_per_atom": 7, "magnetic_order": "none"}, "notes_on_the_results": {"notes": ["VASP then ran HSE06 on seven of the defect's structures and on the perfect cell, with the atoms held. Those are the states that were stable in r²SCAN or might become so, and the hybrid hasn't tested any other charge. The valence-band top is the perfect cell's highest level, moved by r²SCAN's step from its k-point to the true top, and the gap of 4.3 eV is HSE06's by our DFT code. These values leave out spin–orbit coupling, which narrows the ground state's gap by 0.04 eV.", "The study in r²SCAN has these doubts. The closed shell at a charge of +4 came out unstable beside a stable open one, from whose structure it wasn't started. So a lower form or spin of it may have been missed, and its energy and levels aren't settled. That charge may be the lowest in mid-gap, so the energy there isn't settled. The hybrid ran only on its structures, so a level beside a charge of +4 isn't settled here either.", "As the Fermi level rises through the gap, the defect's charge seems to go from +6 to +5, then +3, then +2, then +1, then 0. (+6/+5) lies 1.97 eV above the valence-band top and 2.37 eV below the conduction-band bottom. (+5/+3) isn't settled, and came out 2.67 eV above the valence-band top and 1.67 eV below the conduction-band bottom. It takes more than one electron at once (negative U), and there the charge +4 lies 0.39 eV higher. (+3/+2) lies 3.06 eV above the valence-band top and 1.28 eV below the conduction-band bottom. (+2/+1) lies 3.67 eV above the valence-band top and 0.67 eV below the conduction-band bottom. (+1/0) lies 4.16 eV above the valence-band top and 0.18 eV below the conduction-band bottom. No negative state was found to be stable in the gap.", "Counting from the valence-band top, the study from r²SCAN's energies, in the same gap, has (+6/+5) at 2.08 eV; (+5/+3) at 2.68 eV; (+3/+2) at 3.05 eV; (+2/+1) at 3.62 eV; (+1/0) at 3.94 eV. Not all of that study's levels are settled.", "At a charge of +3, with one unpaired electron and 70% of the atoms' spin on one W, it has 6 O at 1.99 to 2.11 Å, and 2 O atoms have moved 0.7 to 0.9 Å towards it. At a charge of +5, with one unpaired electron and 81% of the atoms' spin on one W, it has 5 O at 1.84 to 1.95 Å. At a charge of +2, with two unpaired electrons and 68% of the atoms' spin on one W, it has 6 O at 2.03 to 2.15 Å, and 2 O atoms have moved 0.7 to 0.8 Å towards it. At a charge of +6, it has 5 O at 1.81 to 1.91 Å, and one La atom has moved 0.7 Å away from it. At a charge of +1, with one unpaired electron and 63% of the atoms' spin on one W, it has 6 O at 2.03 to 2.18 Å, and 3 O atoms have moved 0.6 to 0.8 Å off their sites.", "At a charge of +1, HSE06 leaves a force of 1.1 eV/Å, net of any in the perfect cell, on an atom, so that state might gain up to some tenths of an eV by relaxing.", "Where W has a partly filled d or f shell, its levels are less sure, since its structures and spins are r²SCAN's, and a hybrid too can misplace such a shell. No run was made at a negative charge, since the search stops where PBEsol shows no level of the defect's own for more electrons, so such a state isn't ruled out. At a charge of +6 the correction for the cell's size is 3.1 eV. It takes the charge as a point, and hasn't been tested here at so high a charge, so what rests on that state is less sure than usual.", "The remaining notes are on the crystal's structure and ground state.", "The crystal lies 7 meV per atom above another structure of this formula, one from the Materials Project in space group P2_12_12_1."]}, "run_times": {"this_property": ["Our DFT code, r²SCAN single point (54 atoms, 12 k-points): 43 s on 4 vCPUs (AMD EPYC).", "Our DFT code, HSE06 single point with band energies (54 atoms, 8 k-points, bands at 2 k-points): 6.3 min on 32 vCPUs (AMD EPYC).", "Our DFT code, r²SCAN single point with band energies (54 atoms, 30 k-points, bands at 4 k-points): 30 s on 16 vCPUs (AMD EPYC).", "Our DFT code, r²SCAN DFPT Γ-point phonons, permittivity and Born charges with their ground state (54 atoms, 12 k-points, further k-points of its own for the field's response): 8.0 min on 16 vCPUs (AMD EPYC).", "pydefect, finite-size charge corrections, 33 runs: 2 to 4 s each on 4 vCPUs, summing to 81 s.", "Its runs, timed or not, include those on the perfect crystal, and the semilocal search for the defect's structures."]}}